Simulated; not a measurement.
{"formula": "AlTi7N8", "space_group": "Fm-3m", "property": "thermal expansion", "method": {"name": "harmonic phonons by finite displacements in r²SCAN", "program": "Our DFT code for the forces and phonopy 4.13 for the interpolation, with our own scripts for the force constants and sums", "known_error": "In our tests of r²SCAN, 11 of 136 crystals with a measured structure had an imaginary mode, and in 7 crystals whose lowest mode was at 20i to 73i cm⁻¹, VASP's lay within 9 cm⁻¹ of it."}, "notes": ["The electrons are smeared by 0.15 eV, which weakens any anomaly that comes from the Fermi surface.", "In a metal an imaginary mode can depend on the functional: in our test on a compound without moments, one of about 70i cm⁻¹ in r²SCAN was a real 75 in PBEsol.", "The k-points can move a metal's low modes far: in our tests a denser mesh raised one by half in one metal, and made a large imaginary one real in another."], "caution": "Some of these results are doubtful; see the notes after them.", "values": {"mean_linear_expansion_at_300_K_1e-6_per_K": null}, "structure": {"cell": {"a": 8.427}, "sites": [["Al", "4a", 0, 0, 0], ["Ti", "4b", 0.5, 0.5, 0.5], ["Ti", "24d", 0, 0.25, 0.25], ["N", "8c", 0.25, 0.25, 0.25], ["N", "24e", 0.2422, 0, 0]], "relaxed_in": "r²SCAN", "starting_structure": "an ordered model of a disordered alloy, made by putting other elements into a structure from the Materials Project or the Crystallography Open Database and relaxing it with the learned potential PET-OMat"}, "ground_state": {"method": "r²SCAN", "program": "our DFT code", "energy_above_hull_meV_per_atom": 72, "magnetic_order": "none"}, "notes_on_the_results": {"notes": ["No expansion was calculated, since the quasi-harmonic approximation needs every phonon to be real.", "The imaginary modes weren't calculated again with more k-points, although too few can make one where the bands are steep.", "There are imaginary modes at 1 of the 3 wavevectors that were calculated. The lowest calculated mode is 79i cm⁻¹ at X. It has 99% of its kinetic energy on Ti. Ti moves furthest. So the crystal, as calculated, would distort at 0 K, unless zero-point motion prevents it. Heat can make such a structure stable, which harmonic phonons can't show."]}, "run_times": {"this_property": ["Our DFT code, r²SCAN single point (16 atoms, 8×8×8 k-mesh): 16 s on 4 vCPUs (AMD EPYC).", "Our DFT code, r²SCAN single point, 17 runs: from 22 s (16 atoms, 8×8×8 k-mesh) to 1.9 min (32 atoms, 256 k-points) on 16 vCPUs (AMD EPYC), summing to 18 min.", "phonopy, phonon spectrum and thermal properties from given force constants (16 atoms): 2 s on 4 vCPUs (AMD EPYC).", "phonopy, phonon density of states from given force constants (16 atoms): 2 s on 4 vCPUs (AMD EPYC).", "Together these used 4.9 vCPU-hours."]}}